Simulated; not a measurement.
{"molecule": "SiF3(Me-amd)", "what": "The cross section and rate for the ionisation of (N,N'-dimethylacetamidinato)trifluorosilane by electrons, with its polarisability, in the gas", "formula": "C4H9F3N2Si", "ligands": {"Me-amd": "N,N'-dimethylacetamidinato"}, "about": "Each species is calculated as one molecule in vacuum, in its lowest form found. Molecules are chosen to fill series, and some have never been made.", "series": ["The ions of Si(Me-amd)X3, in the gas", "The ions of SiF3X, in the gas"], "method": {"structure": "The lowest form found of the neutral, a singlet, from starts that the learned potential OrbMol-v2 proposed. It was relaxed in ωB97X-D3(BJ), in PySCF.", "cross_section": "The binary-encounter-Bethe (BEB) model of Kim and Rudd (Phys. Rev. A 50, 3954), a formula with no fitted constant, on the binding and kinetic energies of Hartree–Fock orbitals from PySCF 2.15.1. Those are in def2-TZVP. The level with the largest share (100%) of the orbital that ωB97X-D3(BJ)'s ion lacks is moved to ωB97M-V's vertical ionisation energy, as is any that lies above that, and the others keep Hartree–Fock's energies, which are often too deep. The rates depend strongly on those levels, so they're rougher than the peak. It's the total over all the ions that a collision gives, but leaves out excitation followed by autoionisation. Orbitals of like energies are listed together. Atoms beyond Ne have that basis uncontracted, and SBKJC core potentials, after Huo and Kim (Chem. Phys. Lett. 319, 576). Ionisation from those cores is left out.", "on_G₀W₀'s_levels": "The same sum, on ωB97X-D3(BJ)'s orbitals in that basis, with their binding energies from PySCF's G₀W₀ (density-fitted, by analytic continuation), and with no level moved. Each estimates a band of the photoelectron spectrum, without spin–orbit coupling, though beyond about 20 eV a real band often breaks up into satellites. Levels that DFT puts deeper than 40 eV only keep DFT's energies, and are marked so. A level's make-up is Löwdin's, in the free atoms' orbitals.", "dipole_and_polarisability": "ωB97M-V without its VV10 term, in PySCF, with all electrons in x2c-TZVPPall and diffuse functions. The polarisability is the electronic part alone, from the dipole in small static fields."}, "checks_against_measurements": ["On 13 measured peak cross sections of main-group molecules (etchants, CO2 and halides of Si, Ga, Ge and Sn), BEB on Hartree–Fock's levels is off by a mean of 1.54 Å² (20.6%), and it misses the limits that were set beforehand (20% in values, 50% in their differences, and 85% of those with the right sign). Its mean signed error is -9.8%, and its largest is 3.71 Å². Its differences between related molecules are 38% off, and 10 of the 11 that are clearly not zero have the right sign. On those 13, BEB on G₀W₀'s levels is off by 22.7%, and misses the limits too. On 7 more (alcohols, oxides of nitrogen and C2H2), which are too few to judge, the two are off by 12.5% and 20.6%, or 16.1% and 19.5% with a rough value for SiMe4.", "The rates, and the cross sections away from the peak, aren't checked.", "On 240 measured photoelectron bands up to 20 eV, of 50 small closed-shell molecules with no metal (matched in order), G₀W₀ is off by a mean of 0.24 eV (1.6%) and at most 1.0 eV, which passes the limit of 3% that was set beforehand. On 58 measured first bands of closed shells, many with heavy atoms, G₀W₀ is off by a mean of 0.15 eV (1.3%) and at most 0.5 eV, which passes the limit of 3% that was set beforehand. Radicals' aren't checked.", "On 16 measured polarisabilities (of hydrides, halides, three metallocenes and OsO4), ωB97M-V is off by a mean of 0.31 Å³ (3.6%), which passes the limit of 6% that was set beforehand, as do its trends. It had no case like this one, so this counts as unchecked."], "vertical_ionisation_energy_eV": {"ωB97M-V": 8.88, "PBE0-D3(BJ)": 8.74, "r²SCAN-D4": 8.6, "B2GP-PLYP-D3(BJ)": 8.94}, "Hartree–Fock_orbitals_[binding_eV,kinetic_eV,electrons]": [[9.9, 45.4, 2, "moved to the ionisation energy"], [12.8, 50.7, 2], [13.6, 35.9, 2], [14.0, 44.7, 2], [15.5, 45.5, 2], [15.9, 83.1, 2], [16.0, 43.5, 4], [16.3, 33.7, 4], [16.5, 63.7, 2], [16.8, 78.6, 2], [17.2, 76.8, 2], [17.7, 66.5, 4], [18.1, 44.4, 2], [18.1, 61.7, 2], [19.0, 71.2, 2], [19.1, 41.2, 2], [19.5, 46.8, 2], [20.1, 58.9, 2], [21.7, 49.2, 2], [24.7, 42.1, 2], [27.2, 37.6, 2], [28.4, 38.4, 2], [32.3, 51.2, 2], [36.2, 48.9, 2], [42.0, 104.6, 4], [42.9, 97.8, 2], [307.4, 435.9, 8], [423.8, 601.8, 4], [714.3, 1013.3, 6]], "BEB_cross_section_Å²": {"10 eV": 0.157, "12 eV": 0.443, "15 eV": 1.06, "20 eV": 3.61, "30 eV": 9.24, "50 eV": 15.0, "70 eV": 16.9, "100 eV": 17.4, "200 eV": 14.8, "500 eV": 9.23, "1000 eV": 5.73}, "its_peak": {"eV": 93, "Å²": 17.4}, "BEB_rate_coefficient_for_Maxwellian_electrons_m³_per_s": {"kT = 2 eV": {"value": 2.5e-16, "with_the_methods'_highest_and_lowest_ionisation_energies": [2.4e-16, 2.9e-16]}, "kT = 3 eV": {"value": 2e-15, "with_the_methods'_highest_and_lowest_ionisation_energies": [1.9e-15, 2.1e-15]}, "kT = 5 eV": {"value": 1.4e-14, "with_the_methods'_highest_and_lowest_ionisation_energies": [1.4e-14, 1.5e-14]}, "kT = 10 eV": {"value": 9e-14, "with_the_methods'_highest_and_lowest_ionisation_energies": [9e-14, 9.2e-14]}}, "on_G₀W₀'s_levels": {"G₀W₀_levels_[binding_eV,kinetic_eV,electrons,make-up]": [[9.2, 47.5, 2, "81% N 2p"], [11.6, 58.3, 2, "47% N 2p"], [12.8, 45.4, 2, "36% C 2p, 26% N 2p"], [12.8, 56.5, 2, "32% N 2p, 27% F 2p"], [13.8, 86.2, 2, "92% F 2p"], [14.0, 75.0, 2, "75% F 2p"], [14.7, 44.4, 2, "43% C 2p, 20% N 2p"], [14.8, 76.2, 4, "82% F 2p"], [15.1, 45.6, 2, "41% C 2p, 25% F 2p"], [15.2, 72.9, 2, "84% F 2p"], [15.3, 51.9, 2, "39% F 2p, 31% C 2p"], [15.5, 31.7, 4, "52% C 2p, 29% H 1s"], [15.9, 46.8, 2, "40% C 2p, 30% F 2p"], [16.3, 67.4, 2, "70% F 2p"], [16.7, 70.3, 2, "77% F 2p"], [16.8, 34.3, 2, "43% C 2p, 25% N 2p"], [17.6, 37.0, 2, "38% C 2p, 30% N 2p"], [17.6, 53.5, 2, "40% F 2p, 28% C 2p"], [18.0, 49.3, 2, "28% C 2p, 21% F 2p"], [19.4, 44.5, 2, "25% N 2p"], [22.0, 43.7, 2, "32% C 2s, 29% H 1s"], [24.1, 38.6, 2, "39% C 2s, 28% N 2p"], [24.9, 39.5, 2, "49% C 2s, 24% H 1s"], [27.6, 51.8, 2, "46% N 2s, 23% C 2p"], [30.7, 49.9, 2, "41% N 2s, 29% C 2s"], [36.0, 105.4, 4, "88% F 2s"], [36.9, 96.4, 2, "81% F 2s"], [281.2, 435.5, 8, "99% C 1s", "DFT's"], [392.6, 601.3, 4, "100% N 1s", "DFT's"], [672.6, 1012.8, 6, "100% F 1s", "DFT's"]], "BEB_cross_section_Å²": {"10 eV": 0.104, "12 eV": 0.387, "15 eV": 1.27, "20 eV": 4.92, "30 eV": 11.4, "50 eV": 17.6, "70 eV": 19.6, "100 eV": 19.9, "200 eV": 16.8, "500 eV": 10.4, "1000 eV": 6.41}, "its_peak": {"eV": 89, "Å²": 20.0}, "BEB_rate_coefficient_for_Maxwellian_electrons_m³_per_s": {"kT = 2 eV": 2.6e-16, "kT = 3 eV": 2.3e-15, "kT = 5 eV": 1.8e-14, "kT = 10 eV": 1.1e-13}, "agreement": "Its first level, at 9.16 eV, is 3% above ωB97M-V's vertical ionisation energy. Its peak is 15% above that on Hartree–Fock's levels, and its rate at kT = 3 eV is 20% above theirs."}, "in_ωB97M-V": {"dipole_moment_D": 6.88, "mean_polarisability_Å³": 12.9}, "atoms_in_ωB97X-D3(BJ)_Å": "Si 0.000 0.000 0.000; F 1.509 0.455 0.388; F -0.778 1.225 0.681; F 0.135 0.134 -1.591; C 1.080 -2.330 1.558; N 0.092 -1.595 0.803; C -1.166 -1.996 0.494; C -1.741 -3.312 0.902; N -1.697 -1.029 -0.187; C -3.009 -0.925 -0.768; H 1.989 -1.717 1.611; H 0.743 -2.535 2.589; H 1.339 -3.287 1.075; H -1.717 -3.398 1.998; H -1.123 -4.125 0.491; H -2.773 -3.434 0.554; H -3.526 -0.041 -0.363; H -3.627 -1.814 -0.567; H -2.925 -0.797 -1.859", "run_times": ["ωB97X-D3(BJ) relaxations of a neutral species, with its vibrations, and its single points in four functionals and with spin–orbit coupling, and its ions at that structure, its Hartree–Fock orbitals and its dipole in small fields, in PySCF (19 atoms): 935 s on 8 vCPUs (AMD EPYC).", "ωB97X-D3(BJ) single points of a neutral and its cation, with the neutral's Hartree–Fock orbitals and G0W0 levels, in PySCF (19 atoms): 194 s on 8 vCPUs (Intel Xeon)."]}